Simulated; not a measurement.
{"formula": "Rb2KInCl6", "space_group": "P2_1/c", "property": "electric field gradients and quadrupole couplings", "method": {"name": "r²SCAN+rVV10", "program": "dft", "known_error": "In our tests on 74 crystals, 83 quadrupole couplings of various elements lay typically 10% from the measured ones, and within 25% four times in five, though small ones can be far off."}, "notes": ["The gradients are for atoms at rest. Vzz is the tensor's principal value of largest size. A coupling is the size of eQVzz/h, for the isotope's tabulated quadrupole moment Q (Stone, IAEA, INDC(NDS)-0833, 2021). A site's number counts its element's sites in the structure's order.", "Spin–orbit coupling is left out, which can move the gradients at and beside In. In our tests it moved some heavy elements' by next to nothing, and Bi's in Bi₂Se₃ by over half.", "The remaining notes are on the crystal's structure and ground state.", "The gap of a halide in r²SCAN+rVV10 is typically 25 to 35% too narrow, by our tests."], "caution": "The crystal's structure or ground state is in some doubt; see the notes after the results.", "structure": {"cell": {"a": 7.326, "b": 7.788, "c": 12.953, "beta": 124.56}, "sites": [["Rb", "4e", 0.2767, 0.0725, 0.7523], ["K", "2a", 0, 0, 0], ["In", "2d", 0.5, 0, 0.5], ["Cl", "4e", 0.1838, 0.0208, 0.2725], ["Cl", "4e", 0.2581, 0.6734, 0.043], ["Cl", "4e", 0.3766, 0.2231, 0.0461]], "relaxed_in": "r²SCAN+rVV10", "starting_structure": "a calculated one from the Alexandria database"}, "values": {"sites": {"Rb": {"Vzz_1e21_V_per_m2": -1.8, "asymmetry": 0.11, "isotope": "87Rb", "quadrupole_coupling_size_MHz": 5.81, "highest_NQR_line_MHz": 2.91}, "K": {"Vzz_1e21_V_per_m2": 0.4, "asymmetry": 0.52, "isotope": "39K", "quadrupole_coupling_size_MHz": 0.581, "highest_NQR_line_MHz": 0.303}, "In": {"Vzz_1e21_V_per_m2": 1.01, "asymmetry": 0.54, "isotope": "115In", "quadrupole_coupling_size_MHz": 18.9, "highest_NQR_line_MHz": 3.07}, "Cl1": {"Vzz_1e21_V_per_m2": 11.2, "asymmetry": 0.09, "Vzz_axis": "towards a neighbouring In", "isotope": "35Cl", "quadrupole_coupling_size_MHz": 22.0, "highest_NQR_line_MHz": 11.0}, "Cl2": {"Vzz_1e21_V_per_m2": 10.9, "asymmetry": 0.08, "Vzz_axis": "towards a neighbouring In", "isotope": "35Cl", "quadrupole_coupling_size_MHz": 21.5, "highest_NQR_line_MHz": 10.8}, "Cl3": {"Vzz_1e21_V_per_m2": 11.0, "asymmetry": 0.14, "Vzz_axis": "towards a neighbouring In", "isotope": "35Cl", "quadrupole_coupling_size_MHz": 21.6, "highest_NQR_line_MHz": 10.9}}}, "ground_state": {"method": "r²SCAN+rVV10", "program": "dft", "energy_above_hull_meV_per_atom": 14, "magnetic_order": "none"}, "notes_on_the_results": {"notes": ["By Löwdin's projections, Cl1's p orbital along the axis of Vzz holds 1.73 electrons, and the two across it 1.94 each on average; Cl2's p orbital along the axis of Vzz holds 1.73 electrons, and the two across it 1.94 each on average; Cl3's p orbital along the axis of Vzz holds 1.74 electrons, and the two across it 1.94 each on average. These counts move charge from anions to cations, so they compare only between sites with like neighbours, and to about 0.03 electron. In our tests such counts followed large changes of a gradient, but not always those of about 10%.", "The remaining notes are on the crystal's structure and ground state.", "Learned potentials relaxed some other structures of this formula and put them higher, and DFT didn't calculate them, so one may still be lower."]}, "run_times": {"this_property": ["r²SCAN+rVV10 single point with electric field gradients (20 atoms, 72 k-points): 6 s on 16 vCPUs (AMD EPYC).", "r²SCAN+rVV10 single point (20 atoms, 72 k-points): 9 s on 16 vCPUs (AMD EPYC).", "Together these used 4.0 vCPU-minutes."]}}